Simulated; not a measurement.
{"formula": "Sr2BiZnO5", "space_group": "Cmc2_1", "property": "electric field gradients and quadrupole couplings", "method": {"name": "r²SCAN", "program": "dft", "known_error": "In our tests on 74 crystals, 83 quadrupole couplings of various elements lay typically 10% from the measured ones, and within 25% four times in five, though small ones can be far off."}, "notes": ["The gradients are for atoms at rest. Vzz is the tensor's principal value of largest size. A coupling is the size of eQVzz/h, for the isotope's tabulated quadrupole moment Q (Stone, IAEA, INDC(NDS)-0833, 2021, and for Bi arXiv:2503.19488). A site's number counts its element's sites in the structure's order. The gradients are calculated with harder PAW data than usual, which can change the gradients at elements other than Bi by about a tenth.", "Spin–orbit coupling is left out, which can move the gradients at and beside Bi. In our tests it moved some heavy elements' by next to nothing, and Bi's in Bi₂Se₃ by over half."], "caution": "Some of these results are doubtful; see the notes after them.", "structure": {"cell": {"a": 3.466, "b": 14.357, "c": 10.447}, "sites": [["Sr", "4a", 0, 0.107, 0], ["Sr", "4a", 0, 0.122, 0.4001], ["Bi", "4a", 0, 0.2146, 0.6893], ["Zn", "4a", 0, 0.4851, 0.2254], ["O", "4a", 0, 0.057, 0.6553], ["O", "4a", 0, 0.2839, 0.0488], ["O", "4a", 0, 0.2952, 0.3259], ["O", "4a", 0, 0.3696, 0.6905], ["O", "4a", 0, 0.4991, 0.4091]], "relaxed_in": "r²SCAN", "starting_structure": "a calculated one from the Alexandria database"}, "values": {"sites": {"Sr1": {"Vzz_1e21_V_per_m2": -7.3, "asymmetry": 0.95, "isotope": "87Sr", "quadrupole_coupling_size_MHz": 53.9, "highest_NQR_line_MHz": 8.29}, "Sr2": {"Vzz_1e21_V_per_m2": 6.09, "asymmetry": 0.92, "isotope": "87Sr", "quadrupole_coupling_size_MHz": 44.9, "highest_NQR_line_MHz": 6.95}, "Bi": {"Vzz_1e21_V_per_m2": 8.6, "asymmetry": 0.49, "Vzz_axis": "at 84° to its shortest bond (to O)", "isotope": "209Bi", "quadrupole_coupling_size_MHz": 87.7, "highest_NQR_line_MHz": 14.3}, "Zn": {"Vzz_1e21_V_per_m2": 8.98, "asymmetry": 0.22, "isotope": "67Zn", "quadrupole_coupling_size_MHz": 26.5, "highest_NQR_line_MHz": 7.87}, "O1": {"Vzz_1e21_V_per_m2": -5.54, "asymmetry": 0.28, "isotope": "17O", "quadrupole_coupling_size_MHz": 3.43, "highest_NQR_line_MHz": 1.01}, "O2": {"Vzz_1e21_V_per_m2": 10.3, "asymmetry": 0.44, "isotope": "17O", "quadrupole_coupling_size_MHz": 6.36, "highest_NQR_line_MHz": 1.84}, "O3": {"Vzz_1e21_V_per_m2": 11.0, "asymmetry": 0.33, "isotope": "17O", "quadrupole_coupling_size_MHz": 6.8, "highest_NQR_line_MHz": 2.0}, "O4": {"Vzz_1e21_V_per_m2": 9.46, "asymmetry": 0.17, "isotope": "17O", "quadrupole_coupling_size_MHz": 5.86, "highest_NQR_line_MHz": 1.75}, "O5": {"Vzz_1e21_V_per_m2": 5.35, "asymmetry": 0.06, "isotope": "17O", "quadrupole_coupling_size_MHz": 3.31, "highest_NQR_line_MHz": 0.992}}}, "ground_state": {"method": "r²SCAN", "program": "dft", "energy_above_hull_meV_per_atom": 78, "magnetic_order": "none"}, "notes_on_the_results": {"notes": ["By Löwdin's projections, Bi's p orbital along the axis of Vzz holds 0.56 electrons, and the two across it 0.57 each on average. These counts move charge from anions to cations, so they compare only between sites with like neighbours, and to about 0.03 electron. In our tests an imbalance of under 0.2 electron followed the gradient poorly.", "At Sr1, Sr2, Zn, O1, O2, O3, O4 and O5, a coarser mesh of k-points may change the gradient by up to a quarter, or by 0.04 × 10²¹ V/m² where it is small.", "Where the asymmetry is near 1, Vzz's sign and axis say little.", "The remaining notes are on the crystal's structure and ground state.", "By the formula's charges, its Bi has a partly filled s shell, so in the real crystal those ions may split into two valences and open a gap. In our tests BaBiO₃, SrBiO₃ and BiO₂ were metals with one Bi site, but had gaps in lower forms with two."]}, "run_times": {"this_property": ["r²SCAN single point with electric field gradients, 2 runs (18 atoms, 800 eV cutoff): 49 s (432 k-points) and 3.5 min (800 k-points) on 16 vCPUs.", "r²SCAN single point (18 atoms, 432 k-points): 46 s on 16 vCPUs (Intel Xeon).", "Together these used 81 vCPU-minutes."]}}